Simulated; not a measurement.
{"formula": "ZrMn3", "space_group": "R-3m", "property": "relaxed structure and formation energy", "method": {"name": "r²SCAN", "program": "dft", "known_error": "On magnetic metals in our tests, it missed measured formation enthalpies by 0.08 eV per atom and volumes by 2% on average. Its competing phases and elements may have used any of our builds. Put on one zero, their energies agreed within 0.13 meV per atom in nine of ten, but about one magnetic run in fifty ended in another state."}, "notes": ["A learned potential took the relaxation's first steps, and DFT finished it. No distortion of lower symmetry was looked for, except any that an order of spins or orbitals brings, so the crystal may be unstable against one.", "The hull is built from a list of measured and predicted phases of these elements, in the same method. Most of those were relaxed by a learned potential and then loosely by DFT, which in a few left the potential's cell as it was.", "In our tests the cohesive energies of 22 transition metals missed by 0.4 eV per atom on average, and a compound carries its elements' errors in proportion.", "The states at the Fermi level are averaged over about 0.1 eV.", "A label such as Zr1 counts that element's sites, in the structure's order.", "The formation energy is relative to ω-Zr (lower in r²SCAN than its usual form) and antiferromagnetic δ-Mn (lower in r²SCAN than its usual form).", "r²SCAN can give a metal moments that are too large, or that the real one lacks, and can choose the wrong order.", "r²SCAN's large moments on Mn made several metals' volumes over 5% too large in our tests."], "caution": "Some of these results are doubtful; see the notes after them.", "structure": {"cell": {"a": 5.199, "c": 24.655}, "sites": [["Zr", "3a", 0, 0, 0], ["Zr", "6c", 0, 0, 0.1393], ["Mn", "3b", 0, 0, 0.5], ["Mn", "6c", 0, 0, 0.3364], ["Mn", "18h", 0.1623, 0.8377, 0.249]], "relaxed_in": "r²SCAN", "before_relaxation": {"source": "a calculated one from the Alexandria database", "space_group": "R-3m", "cell": {"a": 4.961, "c": 23.645}, "sites": [["Zr", "3a", 0, 0, 0], ["Zr", "6c", 0, 0, 0.1422], ["Mn", "3b", 0, 0, 0.5], ["Mn", "6c", 0, 0, 0.3348], ["Mn", "18h", 0.164, 0.836, 0.2499]]}}, "values": {"formation_energy_eV_per_atom": -0.08, "energy_above_hull_meV_per_atom": 49, "cohesive_energy_eV_per_atom": 3.92, "band_gap_eV": 0.0, "states_at_fermi_level_per_eV_per_atom": 0.66, "unenhanced_sommerfeld_coefficient_mJ_per_K2_per_mol_of_atoms": 1.55, "density_g_per_cm3": 6.63, "volume_Å3_per_atom": 16.03, "magnetic_order": "antiferromagnetic", "kind_of_order_is_decided_in_this_method": true, "net_moment_μB_per_formula_unit": 0.0, "dimensions_of_bonding": 3, "is_polar": false, "nearest_neighbours_Å": {"Mn–Mn": 2.53, "Zr–Mn": 2.93}, "neighbours": {"Zr1": "18 Mn (6 at 3.00 and 12 at 3.33 Å) and 2 Zr at 3.44 Å", "Zr2": "12 Mn (6 at 2.93, 3 at 3.07 and 3 at 3.08 Å) and 4 Zr (3 at 3.29 and 1 at 3.44 Å)", "Mn1": "6 Mn at 2.55 Å and 6 Zr at 3.08 Å [icosahedron]", "Mn2": "9 Mn (3 at 2.53, 3 at 2.60 and 3 at 3.01 Å) and 3 Zr at 3.00 Å", "Mn3": "7 Mn at 2.53 to 2.67 Å and 5 Zr (2 at 2.93, 1 at 3.07 and 2 at 3.33 Å) [icosahedron]"}, "lowest_mixture_of_other_formulas": [{"formula": "ZrMn2", "space_group": "P6_3/mmc", "share_of_atoms": 0.75, "formation_energy_eV_per_atom": -0.171, "structure_is_from": "the Materials Project"}, {"formula": "Mn", "share_of_atoms": 0.25}], "energy_above_that_mixture_meV_per_atom": 49}, "notes_on_the_results": {"notes": ["Another structure of this formula, one from the Materials Project in space group P1, lies 3 meV per atom below the crystal, which counts as a tie, and has nearly the same volume.", "In its magnetic order, a distortion strains the crystal by up to 1.2% and shifts atoms by up to 0.09 Å, which is averaged out in the structure that is given."]}, "run_times": {"relaxation_and_ground_state": ["The learned potential PET-OMat, first guess at the structure, which DFT may not use (12 atoms): 14 s on 4 vCPUs (AMD EPYC).", "r²SCAN single point, 5 runs (12 atoms, spin-polarised): from 29 s (200 k-points, light settings) to 55 s (64 k-points) on 4 vCPUs (AMD EPYC), summing to 3.3 min.", "r²SCAN relaxation, 16 runs (spin-polarised): from 16 s (12 atoms, 196 k-points, 4 steps) to 3.7 min (24 atoms, 128 k-points, 10 steps) on 16 vCPUs (AMD EPYC), summing to 15 min.", "r²SCAN single point, 20 runs (12 atoms, light settings): from 10 s (196 k-points) to 30 s (196 k-points, spin-polarised) on 4 vCPUs (AMD EPYC), summing to 7.2 min.", "r²SCAN single point, 50 runs (spin-polarised): from 8 s to 1.7 min (both of those: 12 atoms, 196 k-points, light settings) on 16 vCPUs (AMD EPYC), summing to 18 min.", "r²SCAN single point with band energies (24 atoms, 240 k-points, bands at 193 k-points, spin-polarised): 2.0 min on 16 vCPUs (AMD EPYC).", "Together these used 10 vCPU-hours."]}}